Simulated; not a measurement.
{"property": "capture of carriers at a defect's level", "host": "wurtzite GaN", "formula": "GaN", "space_group": "P6_3mc", "defect": "S on a site of N next to a vacancy of N", "symbol": "S_N–v_N", "level": "(+1/0)", "series": ["Capture at the levels of S_N–v_N in wurtzite GaN", "Capture at the (+1/0) level of S_N in wurtzite GaN, alone and with a neighbouring defect", "Capture at the (+1/0) level of v_N in wurtzite GaN, alone and with a neighbouring defect"], "method": "Every value is calculated by DFT, and not measured, in our plane-wave PAW DFT code. Each is under its method's name: the screened hybrid HSE06; DD-r²SCAN, which is r²SCAN with a share of 1/ε∞ = 0.184 of unscreened exact exchange; the middle-range hybrid HISS; or plain r²SCAN, whose gap is too narrow. The cell has 156 sites, on r²SCAN's lattice, with one mean-value k-point and smooth cutoffs centred on 480 eV (HSE06 and HISS) and 510 eV (DD-r²SCAN and r²SCAN). Each charge's start came from a search of many sites, shapes and spins in r²SCAN and HSE06, on an earlier build. HSE06 relaxed those starts. To find two states that a downhill path joins, one charge's structure is then given the other charge and relaxed. Each method relaxed both states at those spins, and followed each along the line through the minima, with closed shells kept unpolarised. Lower electronic states were searched for at both minima's structures, and not at the other points. The points take a looser SCF tolerance than the default, which moved a test's energy by under 0.2 meV. Where the carrier leaves its orbital on the defect, the difference of the two curves is extended as a straight line. Levels have Kumagai and Oba's correction (Phys. Rev. B 89, 195205), and count from that method's own band edges. The ions beyond the cell are added, as a second vibration that a point charge displaces, to the relaxation energies, Huang–Rhys factors, light, barriers and cross-sections. Cross-sections follow Alkauskas, Yan and Van de Walle (Phys. Rev. B 90, 075202), on each method's anharmonic curves. All take HSE06's electron–phonon coupling with the bands within 26 meV of the edge, uncorrected for the cell's charge, and a point charge's Sommerfeld factor at HSE06's harmonic mean mass. That analysis is by our own code. There is no spin–orbit coupling, dispersion term, vibrational entropy or narrowing of the gap by vibrations.", "lab_check": {"result": "This kind missed most of the marks that were set before it was compared with measurements. Only its levels passed. The figures are HSE06's, mostly for Si, Ge and GaN, and no gate oxide or silicon nitride was checked.", "levels": "Passed in HSE06 and DD-r²SCAN, and missed in the other two. 55 of 57 were found, and missed by 0.13 eV on average (10% of the gap), and by up to 0.67. DD-r²SCAN's missed by 0.13, HISS's by 0.18 and r²SCAN's by 0.28. Differences within a host missed by 0.14 eV, which is 90% of their mean size, though those over 0.2 eV had the right sign in 93% of pairs. The only three in oxides (Ga₂O₃ and ZnO) were all about 0.4 eV too shallow (34 to 71% of their depth). HSE06's gaps of GaN and AlN are 8% too narrow, and the other hybrids' 5 to 16% too wide. Oxides' gaps may be further off.", "relaxation_energies": "Missed. 20 were too large by 0.17 eV on average (53% of the measured mean), as an offset and not a factor, and the other hybrids' were larger still. In GaN about 0.07 eV of that comes from how the measured ones are defined. Changes within a host were good to 28%, and those over 0.1 eV had the right sign in 96% of pairs. Ten phonon energies were 37% too low, largely as they leave out the ions beyond the cell.", "light": "Missed. All 16 energies were too low, by 0.45 eV on average (17%; DD-r²SCAN's missed by 12% and HISS's by 11%) and by up to 1.3 in ZnO, though changes over 0.2 eV within a host all had the right sign. Ten widths in GaN were within 11% on average, but their order was unreliable.", "cross_sections": "Missed badly. 30 of 44 got a value. The 16 that release under three times their relaxation energy were off by a median factor of 10, and by up to 10⁵. The other 14 were off by a median factor of about 6,000, and by up to 10¹⁰ or more, nearly all too low, as were all 7 at attractive centres.", "barriers": "Missed. The cross-sections' own had a value for only 11, which missed by 0.02 eV on average, or as much as their size. Of the 16 classical barriers on the curves, 8 were under 0.1 eV, and the rest were 0.12 to 2.3 eV. So a high barrier or a small cross-section here doesn't show that the real capture is slow."}, "known_error": "A random sample, of 69 levels of 25 defects, was repeated in HSE06 in a cell about twice as large, at one k-point. In gaps over 2 eV the levels moved by 0.3% of the gap on average, the relaxation energies by 1.5% of their mean and the barriers by 5% of theirs. In narrower gaps those were 1.3%, 7% and 27%, the last mostly in a few cases. Cross-sections typically moved under twofold, but at worst by over 10⁵ (in Ge). By the later, fuller set of those repeats, about one in nine distances between the minima, and one in seven Huang–Rhys factors, moved by 10% or more. Searching 26 crossings in all coordinates changed their barriers by about 20% of their mean, and lowered 5 by over 0.1 eV. In a small cell, VASP's HSE06 repeated 172 sums of the two relaxation energies to 0.3% of their mean in the wider gaps, and to 0.5% in the narrower. In one more it ended in another electronic state, and was 55% higher. A barrier that rests on an extended curve is rough. Searching 61 defects again, with three times the random moves, found a lower state at 7 of their 183 stable charges (4%).", "definitions": "Q is the mass-weighted distance along the straight line from the higher charge's minimum (x = 0) to the lower's (x = 1). A charge's relaxation energy is its energy at the other's structure above its own minimum. Its phonon energy is from the cell's curvature along Q about that minimum, and its Huang–Rhys factor counts the phonons in its relaxation. A barrier on the curves is the least classical energy at which the two states meet, with the carrier at its band's edge. Tunnelling or a crossing off the line can make a real activation energy far lower, and a repulsive centre's field adds to it. Marcus's is (released − λ)²/4λ, for the mean relaxation energy λ, where the two are within twofold. A capture is inverted if it releases more than the final charge's relaxation energy. Light's energies are vertical ones, between the level and that band's edge. They're given where they lie in the gap and both charges keep the carrier on the defect, and don't show that it glows. A width is at half height, for a Gaussian. It takes one vibration along the line for all those in the cell, and so is narrower than they would give wherever soft and stiff ones both take part. A cross-section is for direct capture by many phonons alone, into one final structure, and is the coefficient over √(3kT/m), with the density-of-states mass. It leaves out capture through excited or hydrogen-like states, other vibrations, Auger capture and light, so a real one can be far larger. The carrier is taken to be in its band, though many oxides trap holes by themselves. A host's atom between the sites, with an empty site beside it, has sometimes just swung aside by about 1 Å, with its bonds whole. A small v is a vacancy.", "band_gap_eV": {"HSE06": 3.21, "DD-r²SCAN": 3.69, "HISS": 4.06, "r²SCAN": 2.36}, "level_above_valence_band_eV": {"HSE06": 2.51, "DD-r²SCAN": 2.79, "HISS": 2.96, "r²SCAN": 1.95}, "distance_between_the_minima_u½Å": {"HSE06": 2.62, "DD-r²SCAN": 2.71, "HISS": 2.8, "r²SCAN": 2.61}, "longest_move_of_an_atom_Å": {"HSE06": 0.17, "DD-r²SCAN": 0.18, "HISS": 0.19, "r²SCAN": 0.17}, "part_of_each_relaxation_energy_from_ions_beyond_the_cell_eV": 0.14, "states": [{"charge": 1, "net_spin_μB": 1, "structure_in_HSE06": "One S lies on a 4-fold site of N, with 4 Ga at 2.26 to 2.35 Å. A 4-fold site of N is empty, 3.02 Å from the S. Of the host's other atoms, these have drawn together: Ga–Ga from 3.18 to 2.63 Å.", "relaxation_energy_eV": {"HSE06": 0.7, "DD-r²SCAN": 0.74, "HISS": 0.8, "r²SCAN": 0.66}, "phonon_energy_meV": {"HSE06": 25, "DD-r²SCAN": 25, "HISS": 26, "r²SCAN": 24}, "Huang_Rhys_factor": {"HSE06": 24.0, "DD-r²SCAN": 25.0, "HISS": 27.0, "r²SCAN": 23.0}}, {"charge": 0, "net_spin_μB": 0, "structure_in_HSE06": "One S lies on a 4-fold site of N, with 4 Ga at 2.27 to 2.40 Å. A 4-fold site of N is empty, 2.98 Å from the S. Of the host's other atoms, these have drawn together: Ga–Ga from 3.18 to 2.49 Å.", "relaxation_energy_eV": {"HSE06": 0.7, "DD-r²SCAN": 0.74, "HISS": 0.81, "r²SCAN": 0.64}, "phonon_energy_meV": {"HSE06": 28, "DD-r²SCAN": 28, "HISS": 29, "r²SCAN": 27}, "Huang_Rhys_factor": {"HSE06": 21.0, "DD-r²SCAN": 23.0, "HISS": 25.0, "r²SCAN": 20.0}}], "electron_capture": {"reaction": "S_N–v_N(+1) + e⁻ → S_N–v_N(0)", "centre": "attractive", "energy_released_eV": {"HSE06": 0.71, "DD-r²SCAN": 0.9, "HISS": 1.1, "r²SCAN": 0.42}, "barrier_on_the_curves_eV": {"HSE06": 0.0, "DD-r²SCAN": 0.01, "HISS": 0.03, "r²SCAN": 0.02}, "Marcus's_barrier_eV": {"HSE06": 0.0, "DD-r²SCAN": 0.01, "HISS": 0.03, "r²SCAN": 0.02}, "emitted_light_eV": {"DD-r²SCAN": 0.17, "HISS": 0.28}, "absorbed_light_that_frees_the_carrier_eV": {"HSE06": 1.41, "DD-r²SCAN": 1.64, "HISS": 1.9, "r²SCAN": 1.08}, "direct_multiphonon_cross_section_at_300_K_cm²": {"HSE06": 1.6e-14, "DD-r²SCAN": 1.3e-14, "HISS": 8.8e-15, "r²SCAN": 6.3e-15}, "its_range_among_the_hybrids_in_decades": 0.3, "in_HSE06": {"coupling_eV_per_u½Å": 0.015, "coupling_taken_at": "S_N–v_N(0)", "Sommerfeld_factor_at_300_K": 7.4, "coefficient_at_300_K_cm³_per_s": 4.1e-07, "cross_section_cm²": {"150 K": 3.6e-14, "450 K": 9.2e-15}, "its_activation_energy_near_300_K_eV": -0.03}}, "hole_capture": {"reaction": "S_N–v_N(0) + h⁺ → S_N–v_N(+1)", "centre": "neutral", "energy_released_eV": {"HSE06": 2.51, "DD-r²SCAN": 2.79, "HISS": 2.96, "r²SCAN": 1.95}, "Marcus's_barrier_eV": {"HSE06": 1.15, "DD-r²SCAN": 1.42, "HISS": 1.44, "r²SCAN": 0.65}, "emitted_light_eV": {"HSE06": 1.8, "DD-r²SCAN": 2.05, "HISS": 2.16, "r²SCAN": 1.29}, "its_width_at_0_K_eV": {"HSE06": 0.39, "DD-r²SCAN": 0.4, "HISS": 0.41, "r²SCAN": 0.38}, "absorbed_light_that_frees_the_carrier_eV": {"HSE06": 3.21, "DD-r²SCAN": 3.52, "HISS": 3.77}, "doubts_on_the_cross_section": "In HSE06 the capture releases over three times its relaxation energy, where one vibration gives far too little, and other routes usually take over.", "direct_multiphonon_cross_section_at_300_K_cm²": {"HSE06": "under 1e-24", "DD-r²SCAN": "under 1e-24", "HISS": "under 1e-24", "r²SCAN": 3.5e-21}, "in_HSE06": {"coupling_eV_per_u½Å": 0.02, "coupling_taken_at": "S_N–v_N(+1)", "Sommerfeld_factor_at_300_K": 1.0}}, "agreement_between_methods": {"the_level_lies": {"in the gap's upper half": "HSE06, DD-r²SCAN, HISS and r²SCAN"}, "the_lower_barrier_on_the_curves_is": {"the electron's": "HSE06, DD-r²SCAN, HISS and r²SCAN"}, "the_electron's_capture_is": {"inverted": "HSE06, DD-r²SCAN and HISS", "not inverted": "r²SCAN"}, "the_hole's_capture_is": {"inverted": "HSE06, DD-r²SCAN, HISS and r²SCAN"}, "range_of_λ_among_the_hybrids_as_percent_of_its_mean": 14}, "atoms_in_HSE06": {"orbital_that_takes_the_carrier": "By Löwdin's projections at x = 0.5 and one k-point, which can make like atoms differ, it has 16% on Ga3 (mostly p), 16% on Ga2 (mostly p), 14% on Ga1 (mostly s), 10% on Ga4 (mostly p) and 7% on N3 (mostly p), and 6% on the half of the atoms that is furthest from the defect.", "bonds_and_near_distances_that_change_most_Å_from_+1_to_0": ["Ga2–Ga3 3.005 → 2.676", "Ga1–Ga4 2.631 → 2.487", "Ga2–N2 1.976 → 2.069", "Ga3–N1 1.976 → 2.069", "Ga1–S1 2.349 → 2.398", "Ga2–Ga4 3.255 → 3.214", "Ga4–Ga3 3.260 → 3.219", "N3–Ga8 1.936 → 1.899"], "shortest_distances_between_a_vacancy's_neighbours_Å": ["Ga–Ga 2.63 → 2.49 (3.18 in the perfect crystal)", "Ga–Ga 3.00 → 2.68 (3.18 in the perfect crystal)", "Ga–Ga 3.13 → 3.12 (3.18 in the perfect crystal)", "Ga–Ga 3.14 → 3.12 (3.18 in the perfect crystal)", "Ga–Ga 3.25 → 3.21 (3.18 in the perfect crystal)", "Ga–Ga 3.26 → 3.22 (3.18 in the perfect crystal)"], "columns": "atom | place at x = 0, in Å from the defect's middle | move to x = 1, in Å | moments at x = 0 and 1, in μB | Bader charges likewise", "nearest_atoms": ["S1 | 0.00 0.89 1.22 | 0.00 -0.02 -0.04 | 0.00 0.00 | -1.06 -1.06", "Ga1 | 0.00 0.81 -1.13 | 0.00 0.01 -0.09 | 0.13 0.00 | 1.03 0.98", "Ga2 | -1.50 -1.87 -0.54 | 0.17 -0.03 0.03 | 0.15 0.00 | 1.28 1.13", "Ga3 | 1.50 -1.88 -0.53 | -0.16 -0.03 0.03 | 0.16 0.00 | 1.28 1.13", "Ga4 | 0.00 -0.79 -3.21 | 0.00 0.08 0.04 | 0.10 0.00 | 1.31 1.23", "Ga5 | 0.00 -1.17 2.13 | 0.00 -0.01 0.01 | 0.01 0.00 | 1.63 1.62", "Ga6 | 1.80 1.98 2.08 | -0.02 -0.01 -0.01 | 0.00 0.00 | 1.63 1.62", "Ga7 | -1.80 1.98 2.09 | 0.02 -0.01 -0.01 | 0.00 0.00 | 1.62 1.62", "N1 | 3.09 -0.91 -1.19 | -0.06 -0.02 0.02 | 0.00 0.00 | -1.67 -1.66", "N2 | -3.10 -0.91 -1.20 | 0.06 -0.02 0.02 | 0.00 0.00 | -1.67 -1.66", "N3 | 0.00 1.04 -3.89 | 0.00 0.06 -0.07 | 0.07 0.00 | -1.68 -1.69", "Ga8 | -0.01 0.98 -5.83 | 0.00 0.02 -0.04 | 0.01 0.00 | 1.69 1.69"]}, "curves_in_HSE06": {"columns": "x | Q in u½Å | the cell's energy in eV above its own minimum, of S_N–v_N(+1) | of S_N–v_N(0). Brackets mark a point that the curve leaves out, as one charge's electrons are changing their state there or before it, and a dash one that wasn't obtained.", "points": ["-3.18 | -8.33 | 3.644 | –", "-1.75 | -4.58 | 1.222 | –", "-1.09 | -2.85 | 0.577 | (1.763)", "-0.51 | -1.33 | 0.133 | 1.129", "0.00 | 0.00 | 0.000 | 0.560", "0.25 | 0.66 | 0.034 | 0.329", "0.50 | 1.31 | 0.137 | 0.152", "0.75 | 1.97 | 0.311 | 0.040", "1.00 | 2.62 | 0.562 | 0.000", "1.47 | 3.87 | 1.261 | 0.159", "1.91 | 5.01 | 2.189 | 0.628", "2.32 | 6.09 | 3.382 | 1.434", "2.72 | 7.14 | 4.904 | 2.645"]}, "host_crystal": {"primitive_cell_Å": ["3.1839 0.0000 0.0000", "-1.5920 2.7574 0.0000", "0.0000 0.0000 5.1846"], "supercell_matrix": [[3, -1, 1], [-2, -3, 2], [1, -2, -2]], "nearest_image_Å": 12.6, "means_over_directions_in_r²SCAN": {"optical_permittivity": 5.43, "static_permittivity": 9.95, "mean_longitudinal_optical_phonon_meV": 91}, "masses_of_one_band_and_valley_in_HSE06": {"electron": {"density_of_states": 0.2, "harmonic_mean": 0.2}, "hole": {"density_of_states": 1.4, "harmonic_mean": 0.51}}}, "run_times": ["HSE06 relaxation and search for lower electronic states in our DFT code, 3 runs (155 atoms): 20 to 29 s each on one H100.", "HSE06 in our DFT code: both charges' relaxations, the points of both curves, and the searches for lower electronic states (155 atoms): 147 s on one H100.", "HSE06 relaxation of the perfect supercell, and band edges in the primitive cell, in our DFT code (156 atoms): 19 s on one H200.", "HSE06 electron–phonon couplings with the band edges in our DFT code (155 atoms): 110 s on one H100.", "DD-r²SCAN in our DFT code: both charges' relaxations, the points of both curves, and the searches for lower electronic states (155 atoms): 245 s on one H100.", "DD-r²SCAN relaxation of the perfect supercell, and band edges in the primitive cell, in our DFT code (156 atoms): 17 s on one H200.", "HISS in our DFT code: both charges' relaxations, the points of both curves, and the searches for lower electronic states (155 atoms): 204 s on one H100.", "HISS relaxation of the perfect supercell, and band edges in the primitive cell, in our DFT code (156 atoms): 28 s on one H200.", "r²SCAN in our DFT code: both charges' relaxations, the points of both curves, and the searches for lower electronic states (155 atoms): 743 s on 32 vCPUs (AMD EPYC 9755).", "r²SCAN relaxation of the perfect supercell, and band edges in the primitive cell, in our DFT code (156 atoms): 12 s on one H200."]}